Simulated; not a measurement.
{"formula": "La2Mg3Al", "space_group": "R-3m", "property": "optical response and colour of a metal", "method": {"name": "r²SCAN", "program": "dft", "known_error": "In our tests on 21 metals, its reflectance near 633 nm missed the measured one by 4 percentage points in the median, but by 19 to 28 in copper, TiN and AuAl₂, and in an earlier test by 38 in VN."}, "notes": ["The spectrum is that of independent particles, without local fields or spin–orbit coupling. The free electrons' damping isn't calculated, but taken as 0.1 eV. The transitions between bands are smeared by 0.1 eV, and their lifetimes, which would smooth peaks and dips, are left out.", "A reflectance is a flat surface's at normal incidence, and the colour is that of its mirror reflection in daylight. They and ε are means over polarisations. The film is free-standing and has that mean ε, and the sunlight is AM1.5G. The sphere is far smaller than the wavelength, and a value for a range is a mean over photon energy.", "r²SCAN misplaces the f levels of La, so the transitions from or to them are unreliable.", "The lowest plasmon is taken as the first energy at which ε₁ rises through zero with an ε₂ under 2, or under 5 if that zero is sharp. The strongest peak of energy loss can lie far higher. Over 8 eV ε₁ often grazes zero, so the plasmon can be many eV wide, and another zero could have counted. Its energy hasn't been tested against measurement."], "structure": {"cell": {"a": 5.979, "c": 15.38}, "sites": [["La", "6c", 0, 0, 0.3658], ["Mg", "9d", 0.5, 0, 0.5], ["Al", "3a", 0, 0, 0]], "relaxed_in": "r²SCAN", "starting_structure": "a calculated one from the Alexandria database"}, "values": {"unscreened_plasma_energy_of_free_electrons_eV": 3.74, "least_unscreened_plasma_energy_over_polarisations_eV": 3.29, "polarisation_of_plasmon_and_onset": "along c", "lowest_plasmon_eV": 11.39, "interband_onset_eV": null, "reflectance_percent": {"450 nm": 62, "550 nm": 65, "633 nm": 65, "650 nm": 65}, "permittivity_at_633_nm": {"ε1": -10, "ε2": 20}, "interband_ε2": {"0.5 eV": 58, "0.75 eV": 53, "1 eV": 45, "1.25 eV": 35, "1.5 eV": 31, "2 eV": 20, "3 eV": 7.9, "5 eV": 7.1}, "plasmonic_quality_−ε1/ε2_at_633_nm": 0.51, "colour_CIELAB": {"L*": 85, "a*": -2, "b*": 3, "C*": 4}, "sunlight_absorbed_by_an_opaque_piece_percent": 34, "daylight_through_a_10_nm_film_percent": 23, "width_of_hyperbolic_range_eV": 0.0, "absorption_of_a_small_sphere_in_water_um2_per_um3": {"400 to 700 nm": 19, "700 to 1350 nm": 4.2}, "mean_interband_ε2_from_800_to_2500_nm": 44}, "ground_state": {"method": "r²SCAN", "program": "dft", "energy_above_hull_meV_per_atom": 14, "magnetic_order": "none"}, "notes_on_the_results": {"notes": ["The free electrons' plasma energy is 3.74 eV (3.3 across c and 4.5 along c). The plasmon is given for light polarised along c, where the crystal conducts best. With the transitions between bands, the lowest plasmon lies at 11.39 eV, where that polarisation's ε₁ rises through zero and ε₂, with the free electrons' part, is 0.23.", "For light polarised along c, the ε₂ of the transitions between bands is already over 1 at 0.3 eV, the lowest energy that is looked at, so no onset is given. A clear window, in which it stays under 1 just above the plasmon, is looked for only where the plasmon lies under 5 eV.", "At 633 nm, by axis, ε is −13 + 22i across c and −4.9 + 18i along c. Depending on the polarisation, it reflects 68% across c and 58% along c, a contrast of 11 points by the unrounded values.", "The absorption of a small sphere of it in water has no strong, clear peak between 0.5 and 5 eV, but rises to 73 μm² per μm³ by 5 eV. The sphere's plasmon needs ε₁ near −3.5 and a small ε₂.", "From 0.57 eV to 0.94 eV, ε₁ is negative for one polarisation and positive for another. But to count as hyperbolic it has to be larger in size than ε₂ in both, and no such range is 0.05 eV wide. Within that stretch it comes nearest at 0.76 eV, where ε is 8.5 + 55i across c and −19 + 57i along c."]}, "run_times": {"this_property": ["r²SCAN single point with independent-particle optics (6 atoms, 432 k-points, 99 bands, k·p interpolation between the k-points): 66 s on 4 vCPUs (AMD EPYC)."]}}